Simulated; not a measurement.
{"formula": "Rb2PtTe2", "space_group": "Immm", "property": "band gap", "method": {"name": "HSE06, without phonons or spin–orbit coupling, but for the values that name the coupling", "program": "dft", "known_error": "In our tests on nine compounds of Pd, Pt or Ir without moments, none an oxide, fluoride or chloride, HSE06 missed the measured gap by 0.3 eV on average, either way."}, "notes": ["HSE06's band edges were sought on its k-mesh, at points where the ground state's bands lie at or near their edges, and where its own levels pointed to a narrower gap. So a place that symmetry doesn't fix is usually taken from those bands, and is only rough.", "The change that spin–orbit coupling makes to the gap is from HSE06 made self-consistent with it.", "Coordinates of k are in the reciprocal axes of the conventional cell."], "values": {"band_gap_eV": 1.7, "gap_type": "indirect", "valence_top_at": "Γ", "conduction_bottom_at": "near k = (0.26, 0.52, 0)", "least_direct_gap_eV": 2.29, "least_direct_gap_at": "near k = (0.24, 0.51, 0.06)", "band_gap_with_spin_orbit_eV": 1.57, "least_direct_gap_with_spin_orbit_eV": 2.16}, "structure": {"cell": {"a": 3.998, "b": 8.076, "c": 10.631}, "sites": [["Rb", "4i", 0, 0, 0.2976], ["Pt", "2b", 0, 0.5, 0.5], ["Te", "4g", 0, 0.216, 0]], "relaxed_in": "r²SCAN+rVV10", "starting_structure": "a calculated one from the Materials Project"}, "ground_state": {"method": "r²SCAN+rVV10", "program": "dft", "energy_above_hull_meV_per_atom": 0, "band_gap_eV": 1.16, "band_gap_with_spin_orbit_eV": 1.12, "magnetic_order": "none"}, "run_times": {"this_property": ["HSE06 single point with band energies, 2 runs (5 atoms): 9 s (24 k-points, bands at 3 k-points) and 27 s (128 k-points, bands at 5 k-points) on 16 vCPUs.", "HSE06+SOC single point with band energies (5 atoms, 24 k-points, bands at 3 k-points): 33 s on 16 vCPUs (AMD EPYC).", "Together these used 18 vCPU-minutes."]}}